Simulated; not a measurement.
{"formula": "K2PoCl8", "space_group": "C2/m", "property": "spin–orbit splittings at the band edges", "method": {"name": "r²SCAN with spin–orbit coupling", "program": "dft", "known_error": "In our tests on 11 semiconductors with no atom heavier than tellurium, r²SCAN's split-off energies were typically 5% under the measured ones (in Carrier and Wei, arXiv:cond-mat/0403409), while its gaps are usually too narrow, and its spin splittings have had only one test against measurement (Sakano et al., arXiv:1205.3005)."}, "notes": ["The bands, and so the gap, were made self-consistent with spin–orbit coupling, with no atom moved.", "The crystal has an inversion, which with time reversal keeps every level twofold, so no band's spins are split.", "Coordinates of k are in the reciprocal axes of the conventional cell.", "The remaining notes are on the crystal's structure and ground state.", "Nearly all the compounds of Po from which the hull is built are copies of like elements' compounds, so a missing competing phase is likelier than usual.", "Without spin–orbit coupling, the gap in r²SCAN+rVV10 of a compound of Pb, Bi or Po can be far wider than the real one, as it is in PbTe and Bi₂Te₃.", "With spin–orbit coupling a gap in r²SCAN+rVV10 is usually too narrow, so it needn't be nearer the real one than the gap without."], "structure": {"cell": {"a": 11.398, "b": 9.023, "c": 7.794, "beta": 115.71}, "sites": [["K", "4i", 0.2623, 0, 0.6219], ["Po", "2a", 0, 0, 0], ["Cl", "4i", 0.2245, 0, 0.9861], ["Cl", "4i", 0.4224, 0, 0.3671], ["Cl", "8j", 0.085, 0.1983, 0.2711]], "relaxed_in": "r²SCAN+rVV10", "starting_structure": "a guess, made by putting other elements into another crystal's structure, with its cell estimated from like compounds, by learned potentials and a fit to DFT's volumes"}, "values": {"r²SCAN_gap_without_the_coupling_eV": 3.25, "r²SCAN_gap_with_the_coupling_eV": 2.65, "valence_top_at": "near k = (0.27, 0.1, −0.32)", "conduction_bottom_at": "near k = (0.54, 0, 0.33)", "valence_spin_splitting_meV": 0, "valence_spin_splitting_coefficient_α_eV_Å": 0, "conduction_spin_splitting_meV": 0, "conduction_spin_splitting_coefficient_α_eV_Å": 0}, "ground_state": {"method": "r²SCAN+rVV10", "program": "dft", "energy_above_hull_meV_per_atom": 52, "magnetic_order": "none"}, "notes_on_the_results": {"notes": ["Without the coupling, neither edge is a threefold level that lies clear of the other bands, so no split-off energy is given."]}, "run_times": {"this_property": ["r²SCAN single point, 2 runs (11 atoms): 17 s (36 k-points) and 34 s (100 k-points) on 4 vCPUs (Intel Xeon).", "r²SCAN single point with band energies, 2 runs (11 atoms, 36 k-points): 10 s (bands at 64 k-points) and 10 s (bands at 46 k-points) on 16 vCPUs (Intel Xeon).", "r²SCAN single point with band energies (11 atoms, 36 k-points, bands at 15 k-points): 24 s on 4 vCPUs (Intel Xeon).", "r²SCAN+SOC single point with band energies (11 atoms, 36 k-points, with a search for the band edges over many further k-points): 6.5 min on 16 vCPUs (Intel Xeon).", "Together these used 1.9 vCPU-hours."]}}